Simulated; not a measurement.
{"formula": "NaCmNb4O12", "space_group": "I4/mmm", "property": "band gap", "method": {"name": "HSE06, without phonons or spin–orbit coupling, but for the values that name the coupling", "program": "dft", "known_error": "We have no test on such magnets, and in our tests on four magnetic dioxides of actinides HSE06 missed the measured gap by 0.3 eV on average."}, "notes": ["That is with the moments along c, and is only an estimate, since a magnet's band edges may be other states in the two methods.", "The remaining notes are on the crystal's structure and ground state.", "Nearly all the compounds of Cm from which the hull is built are copies of like elements' compounds, so a missing competing phase is likelier than usual.", "r²SCAN can choose the wrong magnetic order, or give one to a crystal that really has none."], "values": {"band_gap_eV": 2.79, "gap_type": null, "least_direct_gap_eV": null, "band_gap_with_spin_orbit_eV": 2.7}, "structure": {"cell": {"a": 5.536, "c": 15.813}, "sites": [["Na", "2a", 0, 0, 0], ["Cm", "2b", 0, 0, 0.5], ["Nb", "8g", 0, 0.5, 0.1289], ["O", "4c", 0, 0.5, 0], ["O", "4d", 0, 0.5, 0.25], ["O", "16m", 0.2432, 0.2432, 0.3864]], "relaxed_in": "r²SCAN", "starting_structure": "a guess, made by putting other elements into another crystal's structure, with its cell estimated from like compounds, by learned potentials and a fit to DFT's volumes"}, "ground_state": {"method": "r²SCAN", "program": "dft", "energy_above_hull_meV_per_atom": 62, "band_gap_eV": 1.85, "band_gap_with_spin_orbit_eV": 1.76, "magnetic_order": "antiferromagnetic"}, "notes_on_the_results": {"notes": ["Whether the gap is direct is left open, since the calculated cell, of 36 atoms, is nearly 8 copies of a smaller one, whose bands it folds together.", "The gap with spin–orbit coupling is HSE06's, less the 0.09 eV that the coupling takes from the gap in r²SCAN on this structure."]}, "run_times": {"this_property": ["HSE06 single point with band energies (36 atoms, 3×3×3 k-mesh, bands at 6 k-points, spin-polarised): 11 min on 32 vCPUs (Intel Xeon)."]}}